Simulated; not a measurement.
{"formula": "SrNiGe", "space_group": "Pnma", "property": "surface energy and work function", "of": {"face": "(1 0 0)", "termination": "Ge, with Sr at 0.08 Å beneath it as cut"}, "method": {"name": "r²SCAN on a slab", "program": "dft", "known_error": "In our r²SCAN tests, work functions were 0.2 eV too low on average and up to 0.7 (37 faces of 16 crystals), and five elements' mean surface energies within 21% of measurement; compounds' are untested."}, "notes": ["The slab has no spin, so any moment that Ni would take up at the face is left out.", "The surface stress is rough: in our test on one face of a metal, it went from 0.8 to 1.9 N/m with the mesh and the thickness.", "The cut breaks 21.1 Sr–Ge (3.40 to 3.60 Å), 16.9 Sr–Ni (2.97 to 3.39 Å) and 4.2 Sr–Sr (3.74 Å) bonds per nm², for the two new faces together.", "The slab is bare and stoichiometric. A learned potential (PET-OMat) chose its cut and starting positions, from which r²SCAN relaxed it. A reconstruction may have been missed, and no other thickness was tried."], "structure": {"cell": {"a": 5.72, "b": 4.142, "c": 11.416}, "sites": [["Sr", "4c", 0.1199, 0.25, 0.1443], ["Ni", "4c", 0.0992, 0.25, 0.4563], ["Ge", "4c", 0.3656, 0.25, 0.8733]], "relaxed_in": "r²SCAN", "starting_structure": "a measured one from the Crystallography Open Database", "slab": {"atoms": 24, "thickness_A": 11.4, "surface_cell": {"a": 4.14, "b": 11.42, "gamma": 90.0}}}, "values": {"surface_energy_J_per_m2": 0.86, "work_function_eV": 3.03, "tensile_surface_stress_averaged_over_directions_N_per_m": 0.0, "outer_atoms_move_out_from_slab_middle_A": {"Ge": -0.17}}, "ground_state": {"method": "r²SCAN", "program": "dft", "energy_above_hull_meV_per_atom": 0, "magnetic_order": "none"}, "run_times": {"this_property": ["The learned potential PET-OMat, first guess at the structure, which DFT may not use (12 atoms): 8 s on 4 vCPUs (AMD EPYC).", "The learned potential PET-OMat, screening and relaxations of candidate slabs, 3 runs (at most 112 atoms): from 49 s (1 face) to 4.8 min (15 faces) on 16 vCPUs (AMD EPYC), summing to 6.7 min.", "r²SCAN relaxation in a fixed cell, 2 runs (cell with vacuum, 5 steps): 15 s (12 atoms, 63 k-points) and 89 s (24 atoms, 36 k-points) on 16 vCPUs (AMD EPYC).", "r²SCAN relaxation in a fixed cell (36 atoms, 27 k-points, cell with vacuum, 5 steps): 4 s on one H100 GPU.", "r²SCAN single point, 3 runs (12 atoms): from 46 s (140 k-points, cell with vacuum) to 75 s (910 k-points) on 4 vCPUs, summing to 2.9 min.", "r²SCAN single point, 2 runs: 25 s (12 atoms, 840 k-points) and 76 s (24 atoms, 70 k-points, cell with vacuum) on 16 vCPUs.", "r²SCAN single point (36 atoms, 70 k-points, cell with vacuum): 4 s on one H100 GPU.", "Together these used 2.9 vCPU-hours and 9 s of an H100.", "These runs were for 3 cuts of its faces together."]}}